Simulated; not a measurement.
{"formula": "MnSc2UO8", "space_group": "Cmmm", "property": "band gap", "method": {"name": "HSE06, without phonons or spin–orbit coupling, but for the values that name the coupling", "program": "dft", "known_error": "In our tests on 44 magnetic insulators of 3d metals, HSE06 missed the measured gap, mostly an edge of absorption, by 0.7 eV on average, and was usually too wide."}, "notes": ["Whether the gap is direct is judged in the zone of the magnetic cell, which is twice as large as the crystal's primitive cell and folds its bands.", "Excitations within a partly filled d shell can absorb light far below this gap.", "That is with the moments along c, and is only an estimate, since a magnet's band edges may be other states in the two methods.", "The remaining notes are on the crystal's structure and ground state.", "r²SCAN+U can choose the wrong magnetic order, or give one to a crystal that really has none."], "structure": {"cell": {"a": 6.606, "b": 6.807, "c": 6.357}, "sites": [["Mn", "2a", 0, 0, 0], ["Sc", "4l", 0, 0.5, 0.2308], ["U", "2d", 0, 0, 0.5], ["O", "4g", 0.2874, 0, 0], ["O", "4h", 0.3053, 0, 0.5], ["O", "8n", 0, 0.1851, 0.2325]], "relaxed_in": "r²SCAN+U (U = 1.7 eV on Mn and 1 eV on uranium)", "starting_structure": "a calculated one from the Alexandria database"}, "values": {"band_gap_eV": 2.79, "gap_type": "indirect", "least_direct_gap_eV": 2.97, "band_gap_with_spin_orbit_eV": 2.68, "sizes_of_the_largest_moments_within_atomic_spheres_μB": {"Mn": 2.64}}, "ground_state": {"method": "r²SCAN+U", "program": "dft", "energy_above_hull_meV_per_atom": 64, "band_gap_eV": 1.71, "band_gap_with_spin_orbit_eV": 1.59, "magnetic_order": "antiferromagnetic"}, "notes_on_the_results": {"notes": ["The gap with spin–orbit coupling is HSE06's, less the 0.11 eV that the coupling takes from the gap in r²SCAN+U on this structure."]}, "run_times": {"this_property": ["HSE06 single point with band energies (24 atoms, 30 k-points, bands at 7 k-points, spin-polarised): 6.8 min on 16 vCPUs (Intel Xeon)."]}}